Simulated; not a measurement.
{"formula": "YbCoIn5", "space_group": "P4/mmm", "property": "relaxed structure and formation energy", "method": {"name": "r²SCAN", "program": "dft", "known_error": "On magnetic metals in our tests, it missed measured formation enthalpies by 0.08 eV per atom and volumes by 2% on average."}, "notes": ["A learned potential took the relaxation's first steps, and DFT finished it. No distortion of lower symmetry was looked for, except any that an order of spins or orbitals brings, so the crystal may be unstable against one.", "The values with spin–orbit coupling rest on a further run, with no atom moved and the spins started along c. All the others leave it out.", "The hull is built from a list of measured and predicted phases of these elements, in the same method. Most of those were relaxed by a learned potential and then loosely by DFT, which in a few left the potential's cell as it was.", "In our tests the cohesive energies of 22 transition metals missed by 0.4 eV per atom on average, and a compound carries its elements' errors in proportion.", "The states at the Fermi level are averaged over about 0.1 eV.", "A label such as In1 counts that element's sites, in the structure's order.", "Our list of phases has no other structure of this formula, so none was compared.", "r²SCAN binds trivalent Yb too weakly, by about 0.6 eV for each Yb atom beyond its usual error, and divalent YbCl₂ by 0.4, in our tests against measurement. It also puts Yb's filled 4f levels too high, which narrows the gap of a compound of divalent Yb or closes it. r²SCAN puts the magnetic metals Cr, Fe and Co too low in energy beside many of their compounds, so one that has been made can seem unstable, most of all where that element is among its competing phases. In our tests, the formation energies of CoSb, Co₂P, Zr₂Co, HfCo₂, FeGe, FeSi and Cr₃Si lay about 0.1 to 0.2 eV per atom above measured ones, but those of Pt's alloys with Cr or Fe (CrPt₃, FePt, FePt₃ and Fe₃Pt) lay about as far below."], "caution": "Some of these results are doubtful; see the notes after them.", "values": {"formation_energy_eV_per_atom": -0.283, "energy_above_hull_meV_per_atom": 0, "cohesive_energy_eV_per_atom": 2.96, "band_gap_eV": 0.0, "states_at_fermi_level_per_eV_per_atom": 0.35, "unenhanced_sommerfeld_coefficient_mJ_per_K2_per_mol_of_atoms": 0.83, "density_g_per_cm3": 8.68, "volume_Å3_per_atom": 22.03, "magnetic_order": "antiferromagnetic", "kind_of_order_is_decided_in_this_method": true, "net_moment_μB_per_formula_unit": 0.0, "formation_energy_with_spin_orbit_eV_per_atom": -0.289, "band_gap_with_spin_orbit_eV": 0.0, "states_at_fermi_level_with_spin_orbit_per_eV_per_atom": 0.5, "dimensions_of_bonding": 3, "is_polar": false, "nearest_neighbours_Å": {"Co–In": 2.7, "In–In": 2.9, "Yb–In": 3.21}, "neighbours": {"Yb": "12 In (8 at 3.21 and 4 at 3.23 Å)", "Co": "8 In at 2.70 Å [cube]", "In1": "8 In at 3.21 Å and 4 Yb at 3.23 Å [cuboctahedron]", "In2": "2 Co at 2.70 Å, 7 In (1 at 2.90, 2 at 3.21 and 4 at 3.23 Å) and 2 Yb at 3.21 Å"}, "shortest_distances_of_other_pairs_Å": {"Yb–Co": 3.71}, "lowest_mixture_of_other_formulas": [{"formula": "YbIn3", "space_group": "Pm-3m", "share_of_atoms": 0.571, "formation_energy_eV_per_atom": -0.484, "structure_is_from": "the Materials Project"}, {"formula": "CoIn3", "space_group": "P4_2/mnm", "share_of_atoms": 0.381, "formation_energy_eV_per_atom": -0.011, "structure_is_from": "the Materials Project"}, {"formula": "Co", "share_of_atoms": 0.048}], "energy_above_that_mixture_meV_per_atom": -2}, "measured": ["Measured at an unlisted temperature: a = 4.559 Å and c = 7.433 Å (Zaremba et al., Zeitschrift für anorganische und allgemeine Chemie 629, 1157, 2003; COD 1536992). The relaxed volume is 0.2% smaller. In the measured cell, the relaxed fractional coordinates put every atom within 0.01 Å of its measured place.", "Measurements find no magnetic order, by magnetic susceptibility, on a single crystal (quoted by Dudy et al., arXiv:1303.5871, 2013).", "The measured valence of the f ion is about 2.30, at 20 K, by x-ray absorption, on a powder (Booth et al., Physical Review B, 2011).", "The measured Sommerfeld coefficient is 11.6 mJ/K² per mole of formula units, at a low temperature, from the heat capacity, on a single crystal (Booth et al., Physical Review B, 2011).", "Measured: Sommerfeld coefficient 1.66 mJ/(K² mol of atoms) (at a low temperature, from the heat capacity, on a single crystal).", "Measured: volume 22.07 Å³/atom (diffraction)."], "structure": {"cell": {"a": 4.561, "c": 7.413}, "sites": [["Yb", "1a", 0, 0, 0], ["Co", "1b", 0, 0, 0.5], ["In", "1c", 0.5, 0.5, 0], ["In", "4i", 0, 0.5, 0.3044]], "relaxed_in": "r²SCAN", "before_relaxation": {"source": "a measured one from the Crystallography Open Database", "space_group": "P4/mmm", "cell": {"a": 4.559, "c": 7.433}, "sites": [["Yb", "1a", 0, 0, 0], ["Co", "1b", 0, 0, 0.5], ["In", "1c", 0.5, 0.5, 0], ["In", "4i", 0, 0.5, 0.3047]]}}, "notes_on_the_results": {"notes": ["The formation energy is relative to fcc Yb, ferromagnetic fcc Co (lower in r²SCAN than its usual form) and tetragonal In.", "The relaxed crystal is itself among the listed phases, one from the Materials Project, and the Materials Project or the COD lists a sample in its space group.", "Only some starts reach its moments, and DFT often gives such a metal moments that the real one lacks, so this one's may not be real."]}, "run_times": {"relaxation_and_ground_state": ["r²SCAN single point, 11 runs: from 13 s (7 atoms, 192 k-points, light settings) to 84 s (14 atoms, 128 k-points, spin-polarised, light settings) on 4 vCPUs (AMD EPYC), summing to 7.5 min.", "r²SCAN single point, 4 runs (14 atoms, spin-polarised): from 29 s (128 k-points, light settings) to 1.9 min (288 k-points) on 16 vCPUs (AMD EPYC), summing to 4.7 min.", "r²SCAN relaxation, 2 runs (7 atoms, 256 k-points, 5 steps): 49 to 61 s each on 4 vCPUs (AMD EPYC).", "r²SCAN relaxation, 2 runs (14 atoms, 128 k-points, spin-polarised, 5 steps): 61 s to 4.1 min each on 16 vCPUs (AMD EPYC).", "r²SCAN single point with band energies (14 atoms, 288 k-points, bands at 97 k-points, spin-polarised): 53 s on 16 vCPUs (AMD EPYC).", "r²SCAN single point with density of states (14 atoms, 64 k-points, 512-point k-mesh for the density of states, spin-polarised): 22 s on 16 vCPUs (AMD EPYC).", "r²SCAN+SOC single point with density of states (14 atoms, 64 k-points, 512-point k-mesh for the density of states): 4.5 min on 16 vCPUs (AMD EPYC).", "Together these used 4.8 vCPU-hours."]}}